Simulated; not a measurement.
{"material": "amorphous Ge₃₇Sb₆Si₆Se₃₆.₇Te₁₄.₃", "family": "chalcogenide glasses", "design": {"Ge": 37, "As": 0, "Sb": 6, "Si": 6, "Ga": 0, "chalcogens": {"Se": 72, "Te": 28}}, "nominal_atomic_percent": {"Ge": 37, "Sb": 6, "Si": 6, "Se": 36.72, "Te": 14.28}, "method": "A learned potential (a NEP fitted to r²SCAN-D3) cooled 16 melts of about 400 atoms from 1400 K at 0.5 K/ps in LAMMPS. The melts were cooled under 0.1 GPa, which was then released. The densities and neighbours are the potential's, at 300 K, over the 16 that stayed amorphous. The mean coordination counts an atom's neighbours, which lie within 1.18 times the sum of the covalent radii. The neighbours are counted in the same way. The rest are means over small cells, which the potential quenched faster. r²SCAN-D3 in the DFT code relaxed the atoms without spin, in a cell whose volume the potential had set, and HSE06 was run on the result. A gap lies between a cell's highest filled and lowest empty levels at Γ. The gap without tail states leaves about four orbitals per hundred atoms out of each band. The formation energy is from the elements' crystals, with no correction. The quench is many orders of magnitude faster than any real melt's, and the glass has no hydrogen or pores, so a deposited film may be denser or lighter. This composition may crystallise or unmix when it is really melted. In tests r²SCAN-D3 lowered the potential's resting cells by 20 to 75 meV/atom, so the potential's structures are approximate.", "check_against_measurements": {"summary": "This method's density was compared with 44 bulk chalcogenide glasses. It was 5% low on average and 12% low at worst, and a change between any two was off by 4.4% (root mean square). Between like glasses of one series it did no better than keeping the volume of an atom constant. The error follows the composition, for a reason that is unchecked. Ge–As–Se glasses with at most 25% Ge and at least 60% Se were 6 to 10% too light and GeS₂ 12%, while selenides with 33 to 40% Ge were within 2%, glasses with Ga within about 3%, and tellurides 0 to 5% too light. The number density is the same quantity over the known mean mass, so it has the same errors. No deposited film was compared, and nor was any gap, formation energy or coordination number.", "properties": {"density": {"bar": "met", "least_change_taken_as_resolved": "13%"}, "number density": {"bar": "met", "least_change_taken_as_resolved": "13%"}}}, "density_g_per_cm3": {"mean": 4.715, "standard_error": 0.01}, "atoms_per_nm3": {"mean": 34.181, "standard_error": 0.074}, "mean_coordination": {"mean": 2.997, "standard_error": 0.006}, "formation_energy_ev_per_atom": {"mean": -0.1, "standard_error": 0.004}, "r2scan_gap_ev": {"mean": 0.694, "standard_error": 0.037}, "r2scan_gap_without_tail_states_ev": {"mean": 1.338, "standard_error": 0.041}, "hse06_gap_ev": {"mean": 0.975, "standard_error": 0.039}, "hse06_gap_without_tail_states_ev": {"mean": 1.683, "standard_error": 0.047}, "each_glass_density_g_per_cm3": [4.685, 4.776, 4.662, 4.719, 4.761, 4.77, 4.72, 4.727, 4.639, 4.681, 4.707, 4.658, 4.746, 4.754, 4.727, 4.714], "neighbours": {"Ge": {"Ge": {"number": 1.106, "distance_angstrom": 2.55}, "Sb": {"number": 0.176, "distance_angstrom": 2.751}, "Si": {"number": 0.02, "distance_angstrom": 2.428}, "Se": {"number": 1.568, "distance_angstrom": 2.501}, "Te": {"number": 0.789, "distance_angstrom": 2.735}}, "Sb": {"Ge": {"number": 1.083, "distance_angstrom": 2.751}, "Sb": {"number": 0.417, "distance_angstrom": 2.951}, "Si": {"number": 0.026, "distance_angstrom": 2.633}, "Se": {"number": 0.945, "distance_angstrom": 2.7}, "Te": {"number": 0.815, "distance_angstrom": 2.923}}, "Si": {"Ge": {"number": 0.125, "distance_angstrom": 2.428}, "Sb": {"number": 0.026, "distance_angstrom": 2.633}, "Si": {"number": 0.073, "distance_angstrom": 2.353}, "Se": {"number": 3.409, "distance_angstrom": 2.296}, "Te": {"number": 0.367, "distance_angstrom": 2.55}}, "Se": {"Ge": {"number": 1.58, "distance_angstrom": 2.501}, "Sb": {"number": 0.154, "distance_angstrom": 2.7}, "Si": {"number": 0.557, "distance_angstrom": 2.296}}, "Te": {"Ge": {"number": 2.046, "distance_angstrom": 2.735}, "Sb": {"number": 0.343, "distance_angstrom": 2.923}, "Si": {"number": 0.154, "distance_angstrom": 2.55}, "Te": {"number": 0.004, "distance_angstrom": 2.753}}}, "small_cells": {"asked": 6, "relaxed": 6, "with_hse06": 6, "whose_relaxation_ended_early": 0, "with_crystalline_order": 0}, "run_times": ["a learned potential's quench at 0.5 K/ps in LAMMPS, 4 melts to a run, 4 runs (400 atoms): 6,237 to 6,604 s each on 4 vCPUs (AMD EPYC).", "a learned potential's quench of 6 small cells in LAMMPS (78 atoms): 267 s on 4 vCPUs (AMD EPYC).", "r²SCAN-D3 relaxation, 6 runs (78 to 81 atoms): 95 to 190 s each on 16 vCPUs (AMD EPYC).", "r²SCAN-D3 single point, 6 runs (78 to 81 atoms): 13 to 15 s each on 16 vCPUs (AMD EPYC).", "HSE06 single point, 6 runs (78 to 81 atoms): 36 to 54 s each on 16 vCPUs (AMD EPYC)."]}